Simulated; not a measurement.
{"series": "on α-cristobalite SiO₂(101) with 4.9 single silanols per nm²: first MF₅ binds at O–H and loses F as HF; and in this step NH₃ replaces the grafted group's F with NH₂, releasing HF", "what_changes": "the central atom M", "about": "These values are gathered from the members' own records, and the series may have further members that aren't given here. A pair of members is compared in the methods that have both. The methods disagree on it if two put it in opposite orders, each by more than any stated margin, and it's otherwise too close to tell if one is within that margin. Signs are counted likewise. A percentage is null where the mean size is within the margin. Agreement between methods doesn't show that they're right.", "quantities": [{"quantity": "the barrier from the lowest earlier minimum on the surface to the saddle, in eV", "methods_and_checks": ["Plane-wave PAW DFT on slabs in VASP 6.6.1, with no zero-point terms. A learned potential proposed the structures, r²SCAN+rVV10 converged them, and any other method is a single point on those. This sort of step missed our check against measurements. Against 4 measured apparent activation energies, of silanes with silica's OH and of water with Al–CH₃, with zero-point terms added, r²SCAN+rVV10 was off by 0.27 eV on average (31% of their mean size), and too low in 2. On the same structures the error was 0.26 eV (30%) in HSE06-D3(BJ), 0.28 eV (33%) in rev-vdW-DF2, 0.48 eV (56%) in RPBE. Of 5 differences over 0.3 eV between those cases, r²SCAN+rVV10 had the right sign in 3, and was off by 0.45 eV (55%) on average. One reference was measured in supercritical CO₂, and one is our slope through two measured rates. No barrier of a metal precursor, or on a nitride, was checked. As a rough test of energies, one molecule's ligand exchanges in r²SCAN+rVV10 released this share of a whole cycle's measured heat, which includes the film's condensation: 72% for Al₂O₃. These checks, and any counts of repeated searches, are from calculations in our DFT code, another code. On our DFT code's structures for 81 cases, VASP's barriers and energies differed from that code's by a mean 0.016 eV in r²SCAN+rVV10 (1.4% of their mean size), by 0.009 eV or less in HSE06-D3(BJ) and RPBE (under 1%), and by 0.031 eV in rev-vdW-DF2 (3%). In the 38 quickest of 64 cases that were repeated whole, r²SCAN+rVV10's values differed by a median 0.013 eV (1%). But three of those searches ended with another path or site, and had values up to fourfold, or 1.5 eV, apart. RPBE has no dispersion term, so can put a state that dispersion binds, as it does a large adsorbed molecule, far too high. The methods' agreement is therefore also counted without it. A value “on a cluster” is a hybrid's on the slab, corrected to the named method on a cluster that is cut from it, and so isn't independent of that hybrid's."], "members": [{"member": "Nb", "r²SCAN+rVV10": 1.46, "CCSD(T) on a cluster": 1.54, "HSE06-D3(BJ)": 1.49, "rev-vdW-DF2": 1.43, "RPBE": 1.54, "ωB97M-V on a cluster": 1.55}, {"member": "Ta", "r²SCAN+rVV10": 1.5, "HSE06-D3(BJ)": 1.54, "rev-vdW-DF2": 1.46, "RPBE": 1.59, "ωB97M-V on a cluster": 1.58}], "agreement": {"margin": 0.03, "all methods but CCSD(T) on a cluster and RPBE and ωB97M-V on a cluster": {"on_each_member's_sign": {"agree": 2, "disagree": 0}, "on_each_pair's_order": {"agree": 0, "disagree": 0, "too_close_to_tell": 1}}, "all methods": {"on_each_member's_sign": {"agree": 2, "disagree": 0}, "on_each_pair's_order": {"agree": 0, "disagree": 0, "too_close_to_tell": 1}}, "HSE06-D3(BJ) against r²SCAN+rVV10": {"on_each_member's_sign": {"agree": 2, "disagree": 0}, "on_each_pair's_order": {"agree": 1, "disagree": 0}, "mean_difference": 0.035, "mean_absolute_difference_as_percent_of_the_mean_size": 2.4, "mean_absolute_difference_in_changes_between_members_as_percent_of_their_mean_size": 25.0}, "rev-vdW-DF2 against r²SCAN+rVV10": {"on_each_member's_sign": {"agree": 2, "disagree": 0}, "on_each_pair's_order": {"agree": 0, "disagree": 0, "too_close_to_tell": 1}, "mean_difference": -0.035, "mean_absolute_difference_as_percent_of_the_mean_size": 2.4, "mean_absolute_difference_in_changes_between_members_as_percent_of_their_mean_size": 25.0}, "RPBE against r²SCAN+rVV10": {"on_each_member's_sign": {"agree": 2, "disagree": 0}, "on_each_pair's_order": {"agree": 1, "disagree": 0}, "mean_difference": 0.085, "mean_absolute_difference_as_percent_of_the_mean_size": 5.7, "mean_absolute_difference_in_changes_between_members_as_percent_of_their_mean_size": 25.0}, "ωB97M-V on a cluster against r²SCAN+rVV10": {"on_each_member's_sign": {"agree": 2, "disagree": 0}, "on_each_pair's_order": {"agree": 0, "disagree": 0, "too_close_to_tell": 1}, "mean_difference": 0.085, "mean_absolute_difference_as_percent_of_the_mean_size": 5.7, "mean_absolute_difference_in_changes_between_members_as_percent_of_their_mean_size": 25.0}}}, {"quantity": "the largest rise on the whole way from the reactants to the products, any desorption included, in eV", "methods_and_checks": ["Plane-wave PAW DFT on slabs in VASP 6.6.1, with no zero-point terms. A learned potential proposed the structures, r²SCAN+rVV10 converged them, and any other method is a single point on those. This sort of step missed our check against measurements. Against 4 measured apparent activation energies, of silanes with silica's OH and of water with Al–CH₃, with zero-point terms added, r²SCAN+rVV10 was off by 0.27 eV on average (31% of their mean size), and too low in 2. On the same structures the error was 0.26 eV (30%) in HSE06-D3(BJ), 0.28 eV (33%) in rev-vdW-DF2, 0.48 eV (56%) in RPBE. Of 5 differences over 0.3 eV between those cases, r²SCAN+rVV10 had the right sign in 3, and was off by 0.45 eV (55%) on average. One reference was measured in supercritical CO₂, and one is our slope through two measured rates. No barrier of a metal precursor, or on a nitride, was checked. As a rough test of energies, one molecule's ligand exchanges in r²SCAN+rVV10 released this share of a whole cycle's measured heat, which includes the film's condensation: 72% for Al₂O₃. These checks, and any counts of repeated searches, are from calculations in our DFT code, another code. On our DFT code's structures for 81 cases, VASP's barriers and energies differed from that code's by a mean 0.016 eV in r²SCAN+rVV10 (1.4% of their mean size), by 0.009 eV or less in HSE06-D3(BJ) and RPBE (under 1%), and by 0.031 eV in rev-vdW-DF2 (3%). In the 38 quickest of 64 cases that were repeated whole, r²SCAN+rVV10's values differed by a median 0.013 eV (1%). But three of those searches ended with another path or site, and had values up to fourfold, or 1.5 eV, apart. RPBE has no dispersion term, so can put a state that dispersion binds, as it does a large adsorbed molecule, far too high. The methods' agreement is therefore also counted without it. A value “on a cluster” is a hybrid's on the slab, corrected to the named method on a cluster that is cut from it, and so isn't independent of that hybrid's."], "members": [{"member": "Nb", "r²SCAN+rVV10": 1.99, "CCSD(T) on a cluster": 1.89, "HSE06-D3(BJ)": 1.96, "rev-vdW-DF2": 1.87, "RPBE": 1.82, "ωB97M-V on a cluster": 1.97}, {"member": "Ta", "r²SCAN+rVV10": 2.08, "HSE06-D3(BJ)": 2.05, "rev-vdW-DF2": 1.95, "RPBE": 1.92, "ωB97M-V on a cluster": 2.05}], "agreement": {"margin": 0.03, "all methods but CCSD(T) on a cluster and RPBE and ωB97M-V on a cluster": {"on_each_member's_sign": {"agree": 2, "disagree": 0}, "on_each_pair's_order": {"agree": 1, "disagree": 0}}, "all methods": {"on_each_member's_sign": {"agree": 2, "disagree": 0}, "on_each_pair's_order": {"agree": 1, "disagree": 0}}, "HSE06-D3(BJ) against r²SCAN+rVV10": {"on_each_member's_sign": {"agree": 2, "disagree": 0}, "on_each_pair's_order": {"agree": 1, "disagree": 0}, "mean_difference": -0.03, "mean_absolute_difference_as_percent_of_the_mean_size": 1.5, "mean_absolute_difference_in_changes_between_members_as_percent_of_their_mean_size": 0.0}, "rev-vdW-DF2 against r²SCAN+rVV10": {"on_each_member's_sign": {"agree": 2, "disagree": 0}, "on_each_pair's_order": {"agree": 1, "disagree": 0}, "mean_difference": -0.125, "mean_absolute_difference_as_percent_of_the_mean_size": 6.1, "mean_absolute_difference_in_changes_between_members_as_percent_of_their_mean_size": 11.1}, "RPBE against r²SCAN+rVV10": {"on_each_member's_sign": {"agree": 2, "disagree": 0}, "on_each_pair's_order": {"agree": 1, "disagree": 0}, "mean_difference": -0.165, "mean_absolute_difference_as_percent_of_the_mean_size": 8.1, "mean_absolute_difference_in_changes_between_members_as_percent_of_their_mean_size": 11.1}, "ωB97M-V on a cluster against r²SCAN+rVV10": {"on_each_member's_sign": {"agree": 2, "disagree": 0}, "on_each_pair's_order": {"agree": 1, "disagree": 0}, "mean_difference": -0.025, "mean_absolute_difference_as_percent_of_the_mean_size": 1.2, "mean_absolute_difference_in_changes_between_members_as_percent_of_their_mean_size": 11.1}}}, {"quantity": "the saddle's energy from the gas, in eV", "methods_and_checks": ["Plane-wave PAW DFT on slabs in VASP 6.6.1, with no zero-point terms. A learned potential proposed the structures, r²SCAN+rVV10 converged them, and any other method is a single point on those. This sort of step missed our check against measurements. Against 4 measured apparent activation energies, of silanes with silica's OH and of water with Al–CH₃, with zero-point terms added, r²SCAN+rVV10 was off by 0.27 eV on average (31% of their mean size), and too low in 2. On the same structures the error was 0.26 eV (30%) in HSE06-D3(BJ), 0.28 eV (33%) in rev-vdW-DF2, 0.48 eV (56%) in RPBE. Of 5 differences over 0.3 eV between those cases, r²SCAN+rVV10 had the right sign in 3, and was off by 0.45 eV (55%) on average. One reference was measured in supercritical CO₂, and one is our slope through two measured rates. No barrier of a metal precursor, or on a nitride, was checked. As a rough test of energies, one molecule's ligand exchanges in r²SCAN+rVV10 released this share of a whole cycle's measured heat, which includes the film's condensation: 72% for Al₂O₃. These checks, and any counts of repeated searches, are from calculations in our DFT code, another code. On our DFT code's structures for 81 cases, VASP's barriers and energies differed from that code's by a mean 0.016 eV in r²SCAN+rVV10 (1.4% of their mean size), by 0.009 eV or less in HSE06-D3(BJ) and RPBE (under 1%), and by 0.031 eV in rev-vdW-DF2 (3%). In the 38 quickest of 64 cases that were repeated whole, r²SCAN+rVV10's values differed by a median 0.013 eV (1%). But three of those searches ended with another path or site, and had values up to fourfold, or 1.5 eV, apart. RPBE has no dispersion term, so can put a state that dispersion binds, as it does a large adsorbed molecule, far too high. The methods' agreement is therefore also counted without it. A value “on a cluster” is a hybrid's on the slab, corrected to the named method on a cluster that is cut from it, and so isn't independent of that hybrid's."], "members": [{"member": "Nb", "r²SCAN+rVV10": 0.42, "CCSD(T) on a cluster": 0.5, "HSE06-D3(BJ)": 0.41, "rev-vdW-DF2": 0.44, "RPBE": 0.8, "ωB97M-V on a cluster": 0.51}, {"member": "Ta", "r²SCAN+rVV10": 0.42, "HSE06-D3(BJ)": 0.42, "rev-vdW-DF2": 0.43, "RPBE": 0.8, "ωB97M-V on a cluster": 0.51}], "agreement": {"margin": 0.03, "all methods but CCSD(T) on a cluster and RPBE and ωB97M-V on a cluster": {"on_each_member's_sign": {"agree": 2, "disagree": 0}, "on_each_pair's_order": {"agree": 0, "disagree": 0, "too_close_to_tell": 1}}, "all methods": {"on_each_member's_sign": {"agree": 2, "disagree": 0}, "on_each_pair's_order": {"agree": 0, "disagree": 0, "too_close_to_tell": 1}}, "HSE06-D3(BJ) against r²SCAN+rVV10": {"on_each_member's_sign": {"agree": 2, "disagree": 0}, "on_each_pair's_order": {"agree": 0, "disagree": 0, "too_close_to_tell": 1}, "mean_difference": -0.005, "mean_absolute_difference_as_percent_of_the_mean_size": 1.2, "mean_absolute_difference_in_changes_between_members_as_percent_of_their_mean_size": null}, "rev-vdW-DF2 against r²SCAN+rVV10": {"on_each_member's_sign": {"agree": 2, "disagree": 0}, "on_each_pair's_order": {"agree": 0, "disagree": 0, "too_close_to_tell": 1}, "mean_difference": 0.015, "mean_absolute_difference_as_percent_of_the_mean_size": 3.6, "mean_absolute_difference_in_changes_between_members_as_percent_of_their_mean_size": null}, "RPBE against r²SCAN+rVV10": {"on_each_member's_sign": {"agree": 2, "disagree": 0}, "on_each_pair's_order": {"agree": 0, "disagree": 0, "too_close_to_tell": 1}, "mean_difference": 0.38, "mean_absolute_difference_as_percent_of_the_mean_size": 90.5, "mean_absolute_difference_in_changes_between_members_as_percent_of_their_mean_size": null}, "ωB97M-V on a cluster against r²SCAN+rVV10": {"on_each_member's_sign": {"agree": 2, "disagree": 0}, "on_each_pair's_order": {"agree": 0, "disagree": 0, "too_close_to_tell": 1}, "mean_difference": 0.09, "mean_absolute_difference_as_percent_of_the_mean_size": 21.4, "mean_absolute_difference_in_changes_between_members_as_percent_of_their_mean_size": null}}}, {"quantity": "the adsorption energy, in eV", "methods_and_checks": ["Plane-wave PAW DFT on slabs in VASP 6.6.1, with no zero-point terms. A learned potential proposed the structures, r²SCAN+rVV10 converged them, and any other method is a single point on those. This sort of step missed our check against measurements. Against 4 measured apparent activation energies, of silanes with silica's OH and of water with Al–CH₃, with zero-point terms added, r²SCAN+rVV10 was off by 0.27 eV on average (31% of their mean size), and too low in 2. On the same structures the error was 0.26 eV (30%) in HSE06-D3(BJ), 0.28 eV (33%) in rev-vdW-DF2, 0.48 eV (56%) in RPBE. Of 5 differences over 0.3 eV between those cases, r²SCAN+rVV10 had the right sign in 3, and was off by 0.45 eV (55%) on average. One reference was measured in supercritical CO₂, and one is our slope through two measured rates. No barrier of a metal precursor, or on a nitride, was checked. As a rough test of energies, one molecule's ligand exchanges in r²SCAN+rVV10 released this share of a whole cycle's measured heat, which includes the film's condensation: 72% for Al₂O₃. These checks, and any counts of repeated searches, are from calculations in our DFT code, another code. On our DFT code's structures for 81 cases, VASP's barriers and energies differed from that code's by a mean 0.016 eV in r²SCAN+rVV10 (1.4% of their mean size), by 0.009 eV or less in HSE06-D3(BJ) and RPBE (under 1%), and by 0.031 eV in rev-vdW-DF2 (3%). In the 38 quickest of 64 cases that were repeated whole, r²SCAN+rVV10's values differed by a median 0.013 eV (1%). But three of those searches ended with another path or site, and had values up to fourfold, or 1.5 eV, apart. RPBE has no dispersion term, so can put a state that dispersion binds, as it does a large adsorbed molecule, far too high. The methods' agreement is therefore also counted without it. A value “on a cluster” is a hybrid's on the slab, corrected to the named method on a cluster that is cut from it, and so isn't independent of that hybrid's."], "members": [{"member": "Nb", "note": "In its adsorbed state a bond of the surface's own has already changed.", "r²SCAN+rVV10": -1.04, "CCSD(T) on a cluster": -1.04, "HSE06-D3(BJ)": -1.08, "rev-vdW-DF2": -0.99, "RPBE": -0.74, "ωB97M-V on a cluster": -1.04}, {"member": "Ta", "note": "In its adsorbed state a bond of the surface's own has already changed.", "r²SCAN+rVV10": -1.08, "HSE06-D3(BJ)": -1.12, "rev-vdW-DF2": -1.03, "RPBE": -0.79, "ωB97M-V on a cluster": -1.08}], "agreement": {"margin": 0.03, "all methods but CCSD(T) on a cluster and RPBE and ωB97M-V on a cluster": {"on_each_member's_sign": {"agree": 2, "disagree": 0}, "on_each_pair's_order": {"agree": 1, "disagree": 0}}, "all methods": {"on_each_member's_sign": {"agree": 2, "disagree": 0}, "on_each_pair's_order": {"agree": 1, "disagree": 0}}, "HSE06-D3(BJ) against r²SCAN+rVV10": {"on_each_member's_sign": {"agree": 2, "disagree": 0}, "on_each_pair's_order": {"agree": 1, "disagree": 0}, "mean_difference": -0.04, "mean_absolute_difference_as_percent_of_the_mean_size": 3.8, "mean_absolute_difference_in_changes_between_members_as_percent_of_their_mean_size": 0.0}, "rev-vdW-DF2 against r²SCAN+rVV10": {"on_each_member's_sign": {"agree": 2, "disagree": 0}, "on_each_pair's_order": {"agree": 1, "disagree": 0}, "mean_difference": 0.05, "mean_absolute_difference_as_percent_of_the_mean_size": 4.7, "mean_absolute_difference_in_changes_between_members_as_percent_of_their_mean_size": 0.0}, "RPBE against r²SCAN+rVV10": {"on_each_member's_sign": {"agree": 2, "disagree": 0}, "on_each_pair's_order": {"agree": 1, "disagree": 0}, "mean_difference": 0.295, "mean_absolute_difference_as_percent_of_the_mean_size": 27.8, "mean_absolute_difference_in_changes_between_members_as_percent_of_their_mean_size": 25.0}, "ωB97M-V on a cluster against r²SCAN+rVV10": {"on_each_member's_sign": {"agree": 2, "disagree": 0}, "on_each_pair's_order": {"agree": 1, "disagree": 0}, "mean_difference": 0.0, "mean_absolute_difference_as_percent_of_the_mean_size": 0.0, "mean_absolute_difference_in_changes_between_members_as_percent_of_their_mean_size": 0.0}}}, {"quantity": "the reaction energy, in eV", "methods_and_checks": ["Plane-wave PAW DFT on slabs in VASP 6.6.1, with no zero-point terms. A learned potential proposed the structures, r²SCAN+rVV10 converged them, and any other method is a single point on those. This sort of step missed our check against measurements. Against 4 measured apparent activation energies, of silanes with silica's OH and of water with Al–CH₃, with zero-point terms added, r²SCAN+rVV10 was off by 0.27 eV on average (31% of their mean size), and too low in 2. On the same structures the error was 0.26 eV (30%) in HSE06-D3(BJ), 0.28 eV (33%) in rev-vdW-DF2, 0.48 eV (56%) in RPBE. Of 5 differences over 0.3 eV between those cases, r²SCAN+rVV10 had the right sign in 3, and was off by 0.45 eV (55%) on average. One reference was measured in supercritical CO₂, and one is our slope through two measured rates. No barrier of a metal precursor, or on a nitride, was checked. As a rough test of energies, one molecule's ligand exchanges in r²SCAN+rVV10 released this share of a whole cycle's measured heat, which includes the film's condensation: 72% for Al₂O₃. These checks, and any counts of repeated searches, are from calculations in our DFT code, another code. On our DFT code's structures for 81 cases, VASP's barriers and energies differed from that code's by a mean 0.016 eV in r²SCAN+rVV10 (1.4% of their mean size), by 0.009 eV or less in HSE06-D3(BJ) and RPBE (under 1%), and by 0.031 eV in rev-vdW-DF2 (3%). In the 38 quickest of 64 cases that were repeated whole, r²SCAN+rVV10's values differed by a median 0.013 eV (1%). But three of those searches ended with another path or site, and had values up to fourfold, or 1.5 eV, apart. RPBE has no dispersion term, so can put a state that dispersion binds, as it does a large adsorbed molecule, far too high. The methods' agreement is therefore also counted without it. A value “on a cluster” is a hybrid's on the slab, corrected to the named method on a cluster that is cut from it, and so isn't independent of that hybrid's."], "members": [{"member": "Nb", "r²SCAN+rVV10": 0.74, "HSE06-D3(BJ)": 0.63, "rev-vdW-DF2": 0.69, "RPBE": 0.8}, {"member": "Ta", "r²SCAN+rVV10": 0.74, "HSE06-D3(BJ)": 0.64, "rev-vdW-DF2": 0.7, "RPBE": 0.81}], "agreement": {"margin": 0.03, "all methods but RPBE": {"on_each_member's_sign": {"agree": 2, "disagree": 0}, "on_each_pair's_order": {"agree": 0, "disagree": 0, "too_close_to_tell": 1}}, "all methods": {"on_each_member's_sign": {"agree": 2, "disagree": 0}, "on_each_pair's_order": {"agree": 0, "disagree": 0, "too_close_to_tell": 1}}, "HSE06-D3(BJ) against r²SCAN+rVV10": {"on_each_member's_sign": {"agree": 2, "disagree": 0}, "on_each_pair's_order": {"agree": 0, "disagree": 0, "too_close_to_tell": 1}, "mean_difference": -0.105, "mean_absolute_difference_as_percent_of_the_mean_size": 14.2, "mean_absolute_difference_in_changes_between_members_as_percent_of_their_mean_size": null}, "rev-vdW-DF2 against r²SCAN+rVV10": {"on_each_member's_sign": {"agree": 2, "disagree": 0}, "on_each_pair's_order": {"agree": 0, "disagree": 0, "too_close_to_tell": 1}, "mean_difference": -0.045, "mean_absolute_difference_as_percent_of_the_mean_size": 6.1, "mean_absolute_difference_in_changes_between_members_as_percent_of_their_mean_size": null}, "RPBE against r²SCAN+rVV10": {"on_each_member's_sign": {"agree": 2, "disagree": 0}, "on_each_pair's_order": {"agree": 0, "disagree": 0, "too_close_to_tell": 1}, "mean_difference": 0.065, "mean_absolute_difference_as_percent_of_the_mean_size": 8.8, "mean_absolute_difference_in_changes_between_members_as_percent_of_their_mean_size": null}}}]}